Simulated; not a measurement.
{"formula": "Y2CoNiZn", "space_group": "Imm2", "property": "plasma frequency and Fermi velocity", "method": {"name": "r²SCAN", "program": "The DFT code and BoltzTraP2 26.3.1", "known_error": "In our tests on 28 metals, its plasma frequencies missed the measured ones by 13% in the median and were mostly too high, most of all in the magnets Fe and FeSn, at 1.7 and 2.6 times the measured."}, "notes": ["BoltzTraP2 interpolated the bands from 907 irreducible k-points. The sums over the Fermi surface are at 300 K, without spin–orbit coupling. The plasma frequency is Drude's, unscreened. All electrons are taken to have one mean free path λ, which isn't calculated. Correlations that make electrons heavier are left out.", "These are the figures of the magnetic order that is given, and can change much with that order.", "The remaining notes are on the crystal's structure and ground state.", "r²SCAN puts the magnetic metals Cr, Fe and Co too low in energy beside many of their compounds, so one that has been made can seem unstable, most of all where that element is among its competing phases."], "caution": "The crystal's structure or ground state is in some doubt; see the notes after the results.", "values": {"plasma_frequency_eV": 2.94, "rms_fermi_velocity_1e5_m_per_s": 3.3, "resistivity_times_mean_free_path_1e-16_ohm_m2": 20.9, "lowest_plasma_frequency_eV": 2.37, "highest_plasma_frequency_eV": 3.81, "resistivity_times_mean_free_path_along_best_axis_1e-16_ohm_m2": 14.0, "resistivity_times_mean_free_path_along_worst_axis_1e-16_ohm_m2": 29.0}, "structure": {"cell": {"a": 4.237, "b": 8.135, "c": 5.339}, "sites": [["Y", "4d", 0, 0.2917, 0], ["Co", "2a", 0, 0, 0.2939], ["Ni", "2a", 0, 0, 0.7275], ["Zn", "2b", 0, 0.5, 0.5056]], "relaxed_in": "r²SCAN", "starting_structure": "a calculated one from the Open Quantum Materials Database"}, "ground_state": {"method": "r²SCAN", "program": "dft", "energy_above_hull_meV_per_atom": 41, "magnetic_order": "antiferromagnetic"}, "notes_on_the_results": {"notes": ["The plasma frequency is 3.81 eV along a, 2.41 along b and 2.37 along c, with a root mean square of 2.94. On their own k-mesh, these sums have 0.56 states per eV and atom at the Fermi level.", "The resistivity times λ is 14.0 × 10⁻¹⁶ Ω m² along a, 26.5 along b and 29.0 along c, with a harmonic mean of 20.9.", "The remaining notes are on the crystal's structure and ground state.", "Only some starts reach its moments, and DFT often gives such a metal moments that the real one lacks, so this one's may not be real.", "A non-collinear magnetic order, of which none was calculated, is likely to be lower."]}, "run_times": {"this_property": ["r²SCAN single point with band energies, 2 runs (10 atoms, 540 k-points, spin-polarised): 56 s (bands at 134 k-points) and 76 s (bands at 314 k-points) on 16 vCPUs (AMD EPYC).", "BoltzTraP2, band interpolation and Boltzmann transport, 3 runs (10 atoms, 14 bands): from 4 s (134 irreducible k-points) to 10 s (907 irreducible k-points) on 4 vCPUs, summing to 19 s.", "r²SCAN single point with band energies, 4 runs (10 atoms, 540 k-points, spin-polarised): from 84 s (bands at 453 k-points) to 96 s (bands at 320 k-points) on 16 vCPUs (AMD EPYC), summing to 5.9 min.", "Together these used 2.2 vCPU-hours."]}}